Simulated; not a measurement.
{"material": "amorphous In₇₄W₁₅Sn₁₁ oxide", "family": "amorphous oxide semiconductors", "design": {"base": "In", "second": "Sn", "second_percent": 11, "third": "W", "third_percent": 15, "fourth": null, "fourth_percent": 0}, "nominal_atomic_percent": {"In": 26.62, "O": 64.03, "Sn": 3.96, "W": 5.4}, "method": "One cell of this glass, which learned potentials quenched from the melt and DFT then relaxed. One cell's values scatter about the glass's. Springs kept the hot anions from pairing. So fast a quench leaves more disorder than a real glass has, and the composition may really crystallise or unmix. VASP then calculated the cells in r²SCAN+rVV10 at one k-point, without spin. A cell counts as relaxed if no force is over 0.15 eV/Å. A learned potential proposes how the ions follow a strain or a field, and directions in which it slides are pinned. That can leave one cell's modulus a fifth too high. The moduli are Voigt's averages, an upper bound. Neighbours are counted within 1.32 times the cation's usual distance to its three nearest anions, and their means are over the cations. The mean bond length averages each kind of bond's median. The formation energy is from the elements' crystals and molecules, whose runs had their own cutoff and k-meshes, with no correction. The electrons' responses are plain r²SCAN's. ε∞ is from our DFT code, by perturbation theory on a 3×3×3 mesh, with the cells as VASP had relaxed them. The ions' part of κ is VASP's, with Born charges from a finite field at one k-point. The spectrum is VASP's, of independent electrons on a 3×3×3 mesh, with the empty bands raised by HSE06's shift. Tauc's line is fitted where α is 30,000 to 200,000 per cm, and no gap is given where it ends well below the cells' lowest transitions. The index is at 633 nm, from our DFT code's ε∞, with that spectrum's dispersion.", "check_against_measurements": {"summary": "Against measurements on dense films and bulk glasses of oxides and oxynitrides, this method's mean error, and its root-mean-square error in a change, were: density 1% low and 5% (45 cases); Young's modulus 18% low and 21% (29 cases); index 1% high and 3% (34 cases); dielectric constant κ 3% low and 37% (76 cases); Tauc gap 13% low and 23% (31 cases, and 1 with no value). Over amorphous materials of all sorts, they were 1% high and 2% for 50 bond lengths, and 1% high and 13% for 53 coordination numbers. No formation energy or thermal conductivity was compared. Those cases had ε∞ from VASP's finite field at one k-point, so the index and κ with our DFT code's ε∞ haven't been compared with measurements.", "properties": {"density": {"bar": "met", "least_change_taken_as_resolved": "12%"}, "Young's modulus": {"bar": "missed, with an error in a change of 21% (23% among films), against a bar of 11% and 64% for predicting no change", "least_change_taken_as_resolved": "26%"}, "refractive index": {"bar": "missed, with an error in a change of 4.1% among films, against a bar of 3.5% and 19% for predicting no change", "least_change_taken_as_resolved": "7%"}, "dielectric constant κ": {"bar": "missed, with an error in a change of 37% (45% among films), against a bar of 15% and 90% for predicting no change", "least_change_taken_as_resolved": "57%"}, "mean bond length": {"bar": "missed, with an error in a change of 2.7% among films, against a bar of 2% and 22% for predicting no change", "least_change_taken_as_resolved": "4%"}, "mean coordination number": {"bar": "missed, with an error in a change of 13% (15% among films), against a bar of 10% and 69% for predicting no change", "least_change_taken_as_resolved": "17%"}}}, "atoms_in_the_cell": {"In": 26, "O": 62, "Sn": 4, "W": 5}, "density_g_per_cm3": 6.7, "youngs_modulus_gpa": 84.654, "mean_coordination": 5.629, "mean_bond_length_angstrom": 2.102, "formation_energy_ev_per_atom": -1.85, "static_dielectric_constant": 16.281, "refractive_index": 2.133, "bulk_modulus_gpa": 89.817, "shear_modulus_gpa": 31.519, "electronic_dielectric_constant": 4.305, "hse06_gap_between_levels_at_gamma_ev": 2.516, "failures": [], "structure_from_the_learned_potential": {"cubic_cell_side_angstrom": 11.021, "positions_angstrom": {"In": [[4.153, 6.406, 2.988], [0.78, 4.901, 5.131], [0.909, 10.366, 10.056], [3.492, 2.85, 3.702], [4.748, 1.965, 7.268], [10.675, 5.424, 9.85], [7.727, 6.275, 2.869], [2.358, 7.789, 11.008], [2.346, 8.013, 4.86], [9.221, 2.914, 3.341], [9.425, 2.582, 7.106], [4.54, 10.787, 3.959], [8.793, 2.619, 10.357], [6.417, 1.12, 1.71], [3.633, 10.122, 8.024], [0.348, 5.938, 2.363], [7.744, 0.475, 5.228], [10.062, 8.61, 4.313], [1.727, 10.371, 2.551], [5.684, 8.541, 1.17], [1.615, 0.147, 5.709], [9.199, 9.566, 7.411], [6.837, 4.491, 8.633], [7.096, 0.436, 9.144], [9.436, 0.157, 1.577], [8.953, 6.142, 6.127]], "O": [[11.018, 9.594, 8.369], [1.252, 6.655, 9.42], [2.034, 6.374, 6.442], [9.645, 7.347, 10.085], [7.506, 8.236, 6.938], [5.082, 4.577, 9.984], [7.82, 8.455, 0.862], [8.225, 0.53, 7.376], [8.808, 4.576, 9.702], [2.971, 2.824, 8.08], [9.363, 10.16, 5.426], [0.533, 7.547, 1.032], [2.549, 0.833, 3.905], [5.975, 7.452, 3.118], [0.728, 3.984, 8.712], [2.023, 0.573, 8.881], [6.639, 5.904, 1.013], [10.279, 4.535, 6.393], [0.909, 9.61, 4.348], [4.188, 4.531, 1.798], [6.786, 6.008, 5.745], [2.468, 8.859, 9.199], [2.18, 6.229, 3.552], [3.378, 9.111, 3.398], [10.111, 9.89, 10.997], [1.124, 2.191, 10.625], [9.711, 2.63, 1.232], [5.038, 8.536, 7.474], [5.097, 0.452, 8.667], [7.718, 4.332, 3.678], [5.448, 8.761, 10.092], [4.348, 7.104, 5.224], [0.353, 0.983, 1.99], [6.718, 6.525, 8.942], [6.196, 2.046, 5.722], [2.306, 2.863, 1.999], [9.916, 9.285, 2.363], [2.112, 9.869, 0.638], [7.889, 4.076, 6.896], [0.088, 3.883, 3.182], [9.394, 6.53, 1.734], [8.259, 7.548, 4.455], [3.673, 0.383, 6.28], [5.105, 1.691, 3.231], [7.883, 0.744, 0.13], [4.043, 7.198, 1.011], [0.49, 4.57, 0.647], [4.811, 4.557, 4.354], [7.76, 9.429, 9.102], [2.134, 9.184, 6.617], [5.407, 10.394, 1.919], [10.209, 1.881, 8.921], [7.043, 2.515, 9.153], [10.708, 6.552, 4.311], [2.532, 3.797, 5.35], [6.197, 9.956, 4.944], [9.142, 2.062, 5.165], [10.3, 7.611, 6.862], [8.108, 1.006, 2.984], [0.741, 1.762, 6.785], [5.121, 4.207, 7.063], [6.546, 3.088, 0.925]], "Sn": [[3.756, 5.294, 6.055], [1.064, 7.912, 7.868], [6.554, 4.003, 5.352], [6.346, 7.956, 5.237]], "W": [[9.584, 8.158, 0.648], [1.308, 2.303, 8.479], [5.557, 4.544, 0.662], [0.72, 2.772, 1.242], [6.394, 8.229, 8.643]]}}, "structure_relaxed_by_dft": {"cubic_cell_side_angstrom": 11.0, "positions_angstrom": {"In": [[4.153, 6.378, 2.983], [0.781, 4.875, 5.128], [0.905, 10.369, 10.029], [3.492, 2.855, 3.702], [4.734, 1.96, 7.254], [10.64, 5.418, 9.829], [7.724, 6.275, 2.855], [2.356, 7.777, 10.974], [2.337, 8.003, 4.84], [9.208, 2.909, 3.329], [9.428, 2.57, 7.106], [4.53, 10.787, 3.988], [8.761, 2.598, 10.35], [6.395, 1.122, 1.711], [3.624, 10.086, 7.985], [0.356, 5.925, 2.351], [7.74, 0.478, 5.219], [10.044, 8.594, 4.323], [1.756, 10.362, 2.533], [5.654, 8.531, 1.184], [1.591, 0.158, 5.695], [9.188, 9.565, 7.407], [6.828, 4.488, 8.619], [7.073, 0.43, 9.126], [9.408, 0.136, 1.586], [8.943, 6.125, 6.106]], "O": [[11.0, 9.563, 8.361], [1.252, 6.624, 9.395], [2.022, 6.36, 6.448], [9.631, 7.342, 10.041], [7.485, 8.263, 6.935], [5.059, 4.582, 9.949], [7.787, 8.427, 0.857], [8.208, 0.54, 7.363], [8.779, 4.558, 9.703], [2.976, 2.831, 8.085], [9.38, 10.169, 5.421], [0.528, 7.55, 1.026], [2.527, 0.85, 3.89], [5.963, 7.441, 3.124], [0.689, 3.974, 8.682], [2.03, 0.555, 8.819], [6.63, 5.896, 1.01], [10.264, 4.53, 6.394], [0.906, 9.593, 4.31], [4.178, 4.516, 1.798], [6.773, 6.002, 5.776], [2.475, 8.825, 9.166], [2.176, 6.209, 3.547], [3.389, 9.099, 3.394], [10.104, 9.868, 10.985], [1.151, 2.189, 10.587], [9.699, 2.649, 1.231], [5.025, 8.503, 7.453], [5.08, 0.43, 8.635], [7.717, 4.337, 3.684], [5.417, 8.748, 10.083], [4.332, 7.099, 5.226], [0.348, 0.976, 1.97], [6.747, 6.528, 8.936], [6.18, 2.038, 5.71], [2.31, 2.847, 1.993], [9.845, 9.239, 2.368], [2.124, 9.86, 0.618], [7.882, 4.053, 6.894], [0.112, 3.852, 3.166], [9.384, 6.487, 1.698], [8.239, 7.534, 4.453], [3.671, 0.38, 6.237], [5.106, 1.704, 3.24], [7.862, 0.728, 0.14], [4.027, 7.172, 1.009], [0.503, 4.566, 0.635], [4.81, 4.561, 4.352], [7.754, 9.419, 9.111], [2.112, 9.172, 6.591], [5.383, 10.383, 1.928], [10.194, 1.833, 8.934], [7.001, 2.504, 9.142], [10.68, 6.523, 4.293], [2.543, 3.791, 5.358], [6.197, 9.942, 4.938], [9.129, 2.075, 5.157], [10.281, 7.604, 6.828], [8.087, 1.002, 2.988], [0.722, 1.779, 6.77], [5.108, 4.204, 7.061], [6.542, 3.083, 0.916]], "Sn": [[3.753, 5.293, 6.055], [1.062, 7.883, 7.843], [6.55, 3.994, 5.35], [6.325, 7.944, 5.238]], "W": [[9.559, 8.138, 0.64], [1.31, 2.305, 8.476], [5.542, 4.539, 0.649], [0.72, 2.765, 1.237], [6.385, 8.227, 8.638]]}}, "run_times": ["r²SCAN response to a field in our DFT code, 4 runs (97 to 101 atoms): 32 to 36 s each on one H100."]}